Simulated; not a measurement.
{"formula": "Li5NBr2", "space_group": "Immm", "property": "band gap", "method": {"name": "HSE06, without phonons or spin–orbit coupling, but for the values that name the coupling", "program": "dft", "known_error": "In our tests on 150 semiconductors to which it gave 1 to 4 eV, HSE06 missed the measured gap by 0.3 eV on average, and was up to about 1 eV too narrow in ionic ones."}, "notes": ["Coordinates of k are in the reciprocal axes of the conventional cell."], "structure": {"cell": {"a": 3.891, "b": 6.02, "c": 11.733}, "sites": [["Li", "2a", 0, 0, 0], ["Li", "8l", 0, 0.2836, 0.3807], ["N", "2b", 0, 0.5, 0.5], ["Br", "4j", 0.5, 0, 0.3259]], "relaxed_in": "r²SCAN", "starting_structure": "a calculated one from the Materials Project"}, "values": {"band_gap_eV": 3.33, "gap_type": "indirect", "valence_top_at": "zone-boundary point k = (0.5, 0, 0.5)", "conduction_bottom_at": "Γ", "least_direct_gap_eV": 3.49, "least_direct_gap_at": "Γ", "band_gap_with_spin_orbit_eV": 3.33}, "ground_state": {"method": "r²SCAN", "program": "dft", "energy_above_hull_meV_per_atom": 0, "band_gap_eV": 2.73, "magnetic_order": "none"}, "notes_on_the_results": {"notes": ["Spin–orbit coupling doesn't change the gap in r²SCAN on this structure, and so is taken not to change HSE06's.", "The remaining notes are on the crystal's structure and ground state.", "An estimate puts this formula's other structure higher. It rests on a stored DFT result in the DFT code's r²SCAN+rVV10, shifted by a fit to the scale of the DFT code's r²SCAN. Only the shift depends on a structure that a learned potential relaxed."]}, "run_times": {"this_property": ["HSE06 single point with band energies (8 atoms, 72 k-points, bands at 2 k-points): 7 s on 16 vCPUs (AMD EPYC).", "r²SCAN+SOC single point with band energies (8 atoms, 64 k-points, with a search for the band edges over many further k-points): 6 s on 16 vCPUs (AMD EPYC).", "Together these used 3.5 vCPU-minutes.", "Of these, the runs added for a study of the band edges with spin–orbit coupling (methods run: r²SCAN+SOC) used 96 vCPU-seconds.", "A calculation may also rest on runs that weren't added for it."]}}